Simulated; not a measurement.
{"material": "Hg₀.₅Cd₀.₃₁₂₅Mg₀.₁₈₇₅Se/GaSb on GaSb(110)", "family": "junctions between semiconductors of different families", "design": {"substrate": "GaSb", "face": "110", "first": "Hg0.5Cd0.3125Mg0.1875Se", "second": "GaSb"}, "junction": "Hg₀.₅Cd₀.₃₁₂₅Mg₀.₁₈₇₅Se/GaSb on GaSb(110)", "substrate": "GaSb", "face": "110", "method": "VASP. Each layer is strained to the substrate's lattice and relaxed in r²SCAN+rVV10. Its band edges are HSE06's, plus the shift that spin–orbit coupling gives the valence edge in r²SCAN. A superlattice of the two, relaxed in r²SCAN, lines them up. An alloy's conduction edge is the centre of its lowest unfolded valley. Its valence edge comes from the centre of its cell's three top levels, split again by the standard three-band formula, with its parents' calculated splitting under this strain and the cell's own strength of spin–orbit coupling.", "check_against_measurements": {"summary": "Against 14 measured junctions between families, the barrier for holes missed by 0.38 eV on average and by up to 0.75. Ten have germanium or its tin alloy as one side, six of them from one laboratory, and all ten steps came out too large in size. Only two join a III–V to a II–VI, and both came out about 0.2 eV too small. The other two, with silicon and copper chloride, came out 0.6 eV too small, and silicon-rich layers were left out of these rules after that was seen. Ten were measured on (001), where the offset depends on the interface's make-up, and all were calculated on (110). Barriers for electrons missed by 0.34 on average, their changes were no better than predicting none, and the gaps weren't scored.", "properties": {"barrier for holes": {"bar": "missed, with values 0.38 eV off on average against a bar of 0.34, though its error in a change is 0.17 where predicting no change has 0.49", "least_change_taken_as_resolved": "0.65 eV"}}, "failed": {"barrier for electrons": "an error in a change of 0.34 eV, against a bar of 0.17 and 0.33 for predicting no change"}}, "limits": "The atoms are at rest and the interfaces abrupt. Each layer is taken as coherent and uniform, whether or not it could be grown so. This method's gaps are mostly too small, by up to about 0.3 eV in cubic III–V compounds, 0.5 in cubic II–VI ones and 0.9 in ZnO, so it can close a narrow gap that is really open. Real interfaces between families mix and dope each other, which is left out. Against the centre of the top levels in cells of 256 atoms, in r²SCAN without spin–orbit coupling, an alloy's valence edge was mostly within 0.04 eV, but up to 0.12 too low in alloys of very unlike anions, whose highest, partly localised level lay up to 0.18 above it. The small cell also mixes the valleys, so the conduction edge can lie 0.3 eV above the cell's lowest level, and is then uncertain by about 0.1.", "definition": "A barrier is the step in energy that a carrier meets in passing from the first layer into the second, as the mean of the superlattice's two interfaces. For electrons it is the second layer's conduction edge less the first's, and for holes the first layer's valence edge less the second's.", "barriers_eV": {"HSE06": {"electrons": 0.848, "holes": -0.98}, "HSE06 with spin–orbit coupling": {"electrons": 0.848, "holes": -1.113}}, "alignment_as_calculated": "of type III (a broken gap), with electrons in the first layer and holes in the second, whose edges overlap by 0.25 eV (within the method's error of touching)", "first_layer": {"material": "Hg0.5Cd0.3125Mg0.1875Se", "cell": "one special quasirandom structure of 32 atoms", "unstrained_a_by_Vegards_law_A": 6.105, "mean_strain_in_plane_percent": 0.07, "strain_along_growth_axis_percent": -0.12, "mean_tensile_stress_in_plane_GPa": 0.1, "mean_bond_lengths_A": {"Cd–Se": 2.647, "Hg–Se": 2.669, "Mg–Se": 2.573}, "band_gap_eV": {"HSE06": 0.947, "HSE06 with spin–orbit coupling": 0.859}, "HSE06_valleys_above_conduction_edge_eV": {"Γ": [0.0], "L": [1.75, 1.75, 1.77, 1.72], "X": [2.82, 2.81, 2.86], "Δ": [2.88, 2.88, 2.9]}, "splitting_of_top_two_valence_bands_from_its_parents_under_this_strain_eV": 0.004, "small_cells_own_highest_level_above_the_valence_edge_eV": 0.028, "structure_before_relaxing": {"cell_A": [[8.639, 0.0, 0.0], [0.0, 12.218, 0.0], [0.0, 0.0, 8.63]], "symbols": ["Hg", "Se", "Cd", "Se", "Cd", "Se", "Hg", "Se", "Hg", "Se", "Hg", "Se", "Hg", "Se", "Hg", "Se", "Cd", "Se", "Mg", "Se", "Cd", "Se", "Mg", "Se", "Hg", "Se", "Mg", "Se", "Cd", "Se", "Hg", "Se"], "positions_A": [[0.0, 0.0, 1.079], [0.0, 1.527, 3.236], [2.16, 3.054, 3.236], [2.16, 4.582, 1.079], [0.0, 0.0, 5.394], [0.0, 1.527, 7.552], [2.16, 3.054, 7.552], [2.16, 4.582, 5.394], [0.0, 6.109, 1.079], [0.0, 7.636, 3.236], [2.16, 9.164, 3.236], [2.16, 10.691, 1.079], [0.0, 6.109, 5.394], [0.0, 7.636, 7.552], [2.16, 9.164, 7.552], [2.16, 10.691, 5.394], [4.32, 0.0, 1.079], [4.32, 1.527, 3.236], [6.48, 3.054, 3.236], [6.48, 4.582, 1.079], [4.32, 0.0, 5.394], [4.32, 1.527, 7.552], [6.48, 3.054, 7.552], [6.48, 4.582, 5.394], [4.32, 6.109, 1.079], [4.32, 7.636, 3.236], [6.48, 9.164, 3.236], [6.48, 10.691, 1.079], [4.32, 6.109, 5.394], [4.32, 7.636, 7.552], [6.48, 9.164, 7.552], [6.48, 10.691, 5.394]]}, "structure_after_relaxing": {"cell_A": [[8.639, 0.0, 0.0], [0.0, 12.218, 0.0], [0.0, 0.0, 8.623]], "symbols": ["Hg", "Se", "Cd", "Se", "Cd", "Se", "Hg", "Se", "Hg", "Se", "Hg", "Se", "Hg", "Se", "Hg", "Se", "Cd", "Se", "Mg", "Se", "Cd", "Se", "Mg", "Se", "Hg", "Se", "Mg", "Se", "Cd", "Se", "Hg", "Se"], "positions_A": [[-0.039, 0.033, 1.102], [-0.072, 1.596, 3.265], [2.156, 3.015, 3.241], [2.165, 4.561, 1.094], [-0.022, 0.006, 5.386], [-0.059, 1.559, 7.532], [2.183, 3.016, 7.538], [2.169, 4.582, 5.373], [-0.014, 6.087, 1.1], [-0.068, 7.683, 3.234], [2.158, 9.158, 3.239], [2.16, 10.741, 1.085], [-0.035, 6.079, 5.37], [-0.0, 7.622, 7.544], [2.163, 9.176, 7.55], [2.169, 10.747, 5.391], [4.338, 0.028, 1.08], [4.372, 1.572, 3.233], [6.458, 3.075, 3.224], [6.489, 4.472, 1.071], [4.356, 0.02, 5.383], [4.423, 1.554, 7.541], [6.505, 3.082, 7.532], [6.453, 4.485, 5.378], [4.352, 6.082, 1.1], [4.374, 7.661, 3.253], [6.458, 9.161, 3.22], [6.456, 10.654, 1.134], [4.339, 6.09, 5.387], [4.323, 7.615, 7.544], [6.482, 9.183, 7.534], [6.483, 10.659, 5.31]]}}, "second_layer": {"material": "GaSb", "cell": "four atoms", "unstrained_a_by_Vegards_law_A": 6.109, "mean_strain_in_plane_percent": 0.0, "strain_along_growth_axis_percent": 0.0, "mean_tensile_stress_in_plane_GPa": -0.1, "mean_bond_lengths_A": {"Ga–Sb": 2.645}, "band_gap_eV": {"HSE06": 0.815, "HSE06 with spin–orbit coupling": 0.593}, "HSE06_valleys_above_conduction_edge_eV": {"Γ": [-0.0], "L": [0.19, 0.19, 0.19, 0.19], "Δ": [0.55, 0.55, 0.55], "X": [0.6, 0.6, 0.6]}, "r2SCAN_splitting_of_top_two_valence_bands_eV": 0.0, "structure_before_relaxing": {"cell_A": [[4.32, 0.0, 0.0], [0.0, 6.109, 0.0], [0.0, 0.0, 4.32]], "symbols": ["Ga", "Sb", "Ga", "Sb"], "positions_A": [[0.0, 0.0, 1.08], [0.0, 1.527, 3.24], [2.16, 3.054, 3.24], [2.16, 4.582, 1.08]]}, "structure_after_relaxing": {"cell_A": [[4.32, 0.0, 0.0], [0.0, 6.109, 0.0], [0.0, 0.0, 4.32]], "symbols": ["Ga", "Sb", "Ga", "Sb"], "positions_A": [[0.0, 0.0, 1.08], [0.0, 1.527, 3.24], [2.16, 3.054, 3.24], [2.16, 4.582, 1.08]]}}, "superlattice_before_relaxing": {"cell_A": [[8.639, 0.0, 0.0], [0.0, 12.218, 0.0], [0.0, 0.0, 34.525]], "symbols": ["Hg", "Se", "Cd", "Se", "Cd", "Se", "Hg", "Se", "Hg", "Se", "Hg", "Se", "Hg", "Se", "Hg", "Se", "Cd", "Se", "Mg", "Se", "Cd", "Se", "Mg", "Se", "Hg", "Se", "Mg", "Se", "Cd", "Se", "Hg", "Se", "Hg", "Se", "Cd", "Se", "Cd", "Se", "Hg", "Se", "Hg", "Se", "Hg", "Se", "Hg", "Se", "Hg", "Se", "Cd", "Se", "Mg", "Se", "Cd", "Se", "Mg", "Se", "Hg", "Se", "Mg", "Se", "Cd", "Se", "Hg", "Se", "Ga", "Sb", "Ga", "Sb", "Ga", "Sb", "Ga", "Sb", "Ga", "Sb", "Ga", "Sb", "Ga", "Sb", "Ga", "Sb", "Ga", "Sb", "Ga", "Sb", "Ga", "Sb", "Ga", "Sb", "Ga", "Sb", "Ga", "Sb", "Ga", "Sb", "Ga", "Sb", "Ga", "Sb", "Ga", "Sb", "Ga", "Sb", "Ga", "Sb", "Ga", "Sb", "Ga", "Sb", "Ga", "Sb", "Ga", "Sb", "Ga", "Sb", "Ga", "Sb", "Ga", "Sb", "Ga", "Sb", "Ga", "Sb", "Ga", "Sb", "Ga", "Sb", "Ga", "Sb"], "positions_A": [[8.6, 0.033, 1.102], [8.568, 1.596, 3.265], [2.156, 3.015, 3.241], [2.165, 4.561, 1.094], [8.618, 0.006, 5.386], [8.581, 1.559, 7.532], [2.183, 3.016, 7.538], [2.169, 4.582, 5.373], [8.625, 6.087, 1.1], [8.572, 7.683, 3.234], [2.158, 9.158, 3.239], [2.16, 10.741, 1.085], [8.605, 6.079, 5.37], [8.639, 7.622, 7.544], [2.163, 9.176, 7.55], [2.169, 10.747, 5.391], [4.338, 0.028, 1.08], [4.372, 1.572, 3.233], [6.458, 3.075, 3.224], [6.489, 4.472, 1.071], [4.356, 0.02, 5.383], [4.423, 1.554, 7.541], [6.505, 3.082, 7.532], [6.453, 4.485, 5.378], [4.352, 6.082, 1.1], [4.374, 7.661, 3.253], [6.458, 9.161, 3.22], [6.456, 10.654, 1.134], [4.339, 6.09, 5.387], [4.323, 7.615, 7.544], [6.482, 9.183, 7.534], [6.483, 10.659, 5.31], [8.6, 0.033, 9.725], [8.568, 1.596, 11.888], [2.156, 3.015, 11.864], [2.165, 4.561, 9.717], [8.618, 0.006, 14.009], [8.581, 1.559, 16.155], [2.183, 3.016, 16.161], [2.169, 4.582, 13.996], [8.625, 6.087, 9.723], [8.572, 7.683, 11.857], [2.158, 9.158, 11.862], [2.16, 10.741, 9.708], [8.605, 6.079, 13.993], [8.639, 7.622, 16.167], [2.163, 9.176, 16.173], [2.169, 10.747, 14.014], [4.338, 0.028, 9.703], [4.372, 1.572, 11.856], [6.458, 3.075, 11.847], [6.489, 4.472, 9.694], [4.356, 0.02, 14.006], [4.423, 1.554, 16.164], [6.505, 3.082, 16.155], [6.453, 4.485, 14.001], [4.352, 6.082, 9.723], [4.374, 7.661, 11.876], [6.458, 9.161, 11.843], [6.456, 10.654, 9.757], [4.339, 6.09, 14.01], [4.323, 7.615, 16.167], [6.482, 9.183, 16.157], [6.483, 10.659, 13.933], [0.0, -0.0, 18.326], [0.0, 1.527, 20.486], [2.16, 3.054, 20.486], [2.16, 4.582, 18.326], [0.0, -0.0, 22.646], [0.0, 1.527, 24.806], [2.16, 3.054, 24.806], [2.16, 4.582, 22.646], [0.0, -0.0, 26.965], [0.0, 1.527, 29.125], [2.16, 3.054, 29.125], [2.16, 4.582, 26.965], [0.0, -0.0, 31.285], [0.0, 1.527, 33.445], [2.16, 3.054, 33.445], [2.16, 4.582, 31.285], [0.0, 6.109, 18.326], [0.0, 7.636, 20.486], [2.16, 9.164, 20.486], [2.16, 10.691, 18.326], [0.0, 6.109, 22.646], [0.0, 7.636, 24.806], [2.16, 9.164, 24.806], [2.16, 10.691, 22.646], [0.0, 6.109, 26.965], [0.0, 7.636, 29.125], [2.16, 9.164, 29.125], [2.16, 10.691, 26.965], [0.0, 6.109, 31.285], [0.0, 7.636, 33.445], [2.16, 9.164, 33.445], [2.16, 10.691, 31.285], [4.32, -0.0, 18.326], [4.32, 1.527, 20.486], [6.48, 3.054, 20.486], [6.48, 4.582, 18.326], [4.32, -0.0, 22.646], [4.32, 1.527, 24.806], [6.48, 3.054, 24.806], [6.48, 4.582, 22.646], [4.32, -0.0, 26.965], [4.32, 1.527, 29.125], [6.48, 3.054, 29.125], [6.48, 4.582, 26.965], [4.32, -0.0, 31.285], [4.32, 1.527, 33.445], [6.48, 3.054, 33.445], [6.48, 4.582, 31.285], [4.32, 6.109, 18.326], [4.32, 7.636, 20.486], [6.48, 9.164, 20.486], [6.48, 10.691, 18.326], [4.32, 6.109, 22.646], [4.32, 7.636, 24.806], [6.48, 9.164, 24.806], [6.48, 10.691, 22.646], [4.32, 6.109, 26.965], [4.32, 7.636, 29.125], [6.48, 9.164, 29.125], [6.48, 10.691, 26.965], [4.32, 6.109, 31.285], [4.32, 7.636, 33.445], [6.48, 9.164, 33.445], [6.48, 10.691, 31.285]]}, "superlattice_after_relaxing": {"cell_A": [[8.639, 0.0, 0.0], [0.0, 12.218, 0.0], [0.0, 0.0, 34.525]], "symbols": ["Hg", "Se", "Cd", "Se", "Cd", "Se", "Hg", "Se", "Hg", "Se", "Hg", "Se", "Hg", "Se", "Hg", "Se", "Cd", "Se", "Mg", "Se", "Cd", "Se", "Mg", "Se", "Hg", "Se", "Mg", "Se", "Cd", "Se", "Hg", "Se", "Hg", "Se", "Cd", "Se", "Cd", "Se", "Hg", "Se", "Hg", "Se", "Hg", "Se", "Hg", "Se", "Hg", "Se", "Cd", "Se", "Mg", "Se", "Cd", "Se", "Mg", "Se", "Hg", "Se", "Mg", "Se", "Cd", "Se", "Hg", "Se", "Ga", "Sb", "Ga", "Sb", "Ga", "Sb", "Ga", "Sb", "Ga", "Sb", "Ga", "Sb", "Ga", "Sb", "Ga", "Sb", "Ga", "Sb", "Ga", "Sb", "Ga", "Sb", "Ga", "Sb", "Ga", "Sb", "Ga", "Sb", "Ga", "Sb", "Ga", "Sb", "Ga", "Sb", "Ga", "Sb", "Ga", "Sb", "Ga", "Sb", "Ga", "Sb", "Ga", "Sb", "Ga", "Sb", "Ga", "Sb", "Ga", "Sb", "Ga", "Sb", "Ga", "Sb", "Ga", "Sb", "Ga", "Sb", "Ga", "Sb", "Ga", "Sb", "Ga", "Sb"], "positions_A": [[8.61, 0.03, 0.909], [8.578, 1.356, 3.271], [2.151, 2.791, 3.187], [2.163, 4.439, 1.072], [8.619, -0.207, 5.408], [8.569, 1.343, 7.55], [2.169, 2.808, 7.497], [2.168, 4.359, 5.329], [8.621, 6.092, 0.902], [8.569, 7.433, 3.262], [2.165, 8.861, 3.243], [2.139, 10.547, 1.084], [8.591, 5.844, 5.408], [8.634, 7.4, 7.565], [2.158, 8.959, 7.508], [2.167, 10.528, 5.353], [4.337, -0.135, 1.067], [4.38, 1.36, 3.261], [6.485, 2.832, 3.222], [6.485, 4.375, 1.116], [4.349, -0.195, 5.411], [4.404, 1.331, 7.568], [6.482, 2.847, 7.527], [6.448, 4.242, 5.373], [4.351, 6.096, 0.921], [4.408, 7.437, 3.282], [6.49, 8.931, 3.227], [6.494, 10.482, 1.118], [4.345, 5.86, 5.405], [4.316, 7.389, 7.559], [6.472, 8.96, 7.505], [6.481, 10.452, 5.292], [8.589, -0.186, 9.746], [8.577, 1.373, 11.917], [2.165, 2.794, 11.823], [2.161, 4.346, 9.69], [8.628, -0.248, 14.021], [8.625, 1.397, 16.169], [2.168, 3.113, 16.359], [2.176, 4.35, 13.963], [8.613, 5.869, 9.754], [8.579, 7.455, 11.892], [2.168, 8.937, 11.822], [2.154, 10.52, 9.68], [8.626, 5.847, 14.041], [8.635, 7.487, 16.185], [2.161, 9.146, 16.364], [2.162, 10.484, 14.002], [4.339, -0.2, 9.732], [4.38, 1.351, 11.884], [6.472, 2.84, 11.823], [6.484, 4.242, 9.682], [4.333, -0.241, 14.013], [4.342, 1.392, 16.169], [6.483, 2.845, 16.067], [6.448, 4.274, 13.953], [4.353, 5.865, 9.753], [4.391, 7.448, 11.9], [6.482, 8.938, 11.836], [6.455, 10.422, 9.746], [4.327, 5.877, 14.039], [4.322, 7.48, 16.18], [6.478, 9.174, 16.317], [6.479, 10.434, 13.914], [-0.009, 0.186, 18.303], [-0.011, 1.749, 20.452], [2.161, 3.251, 20.544], [2.159, 4.821, 18.438], [0.002, 0.199, 22.607], [0.002, 1.727, 24.775], [2.161, 3.254, 24.844], [2.161, 4.785, 22.689], [-0.001, 0.199, 26.933], [-0.001, 1.729, 29.089], [2.16, 3.253, 29.169], [2.16, 4.781, 27.001], [0.001, 0.196, 31.232], [0.002, 1.743, 33.354], [2.196, 3.2, 33.49], [2.165, 4.777, 31.342], [-0.062, 6.242, 18.294], [-0.006, 7.836, 20.431], [2.161, 9.356, 20.527], [2.16, 10.915, 18.404], [0.001, 6.313, 22.607], [0.001, 7.837, 24.778], [2.161, 9.363, 24.841], [2.161, 10.886, 22.678], [-0.001, 6.305, 26.932], [-0.001, 7.831, 29.092], [2.158, 9.36, 29.165], [2.159, 10.891, 26.997], [0.001, 6.299, 31.238], [0.004, 7.839, 33.368], [2.162, 9.342, 33.485], [2.167, 10.9, 31.327], [4.33, 0.184, 18.304], [4.333, 1.75, 20.453], [6.481, 3.305, 20.477], [6.48, 4.661, 18.228], [4.319, 0.2, 22.609], [4.319, 1.725, 24.78], [6.48, 3.253, 24.817], [6.48, 4.789, 22.659], [4.321, 0.198, 26.941], [4.32, 1.73, 29.097], [6.479, 3.257, 29.168], [6.48, 4.775, 26.987], [4.319, 0.227, 31.26], [4.319, 1.651, 33.463], [6.445, 3.193, 33.491], [6.474, 4.782, 31.348], [4.382, 6.24, 18.294], [4.328, 7.836, 20.428], [6.481, 9.363, 20.547], [6.481, 10.891, 18.404], [4.32, 6.314, 22.605], [4.32, 7.836, 24.777], [6.48, 9.361, 24.844], [6.48, 10.895, 22.689], [4.322, 6.304, 26.932], [4.32, 7.837, 29.087], [6.481, 9.361, 29.173], [6.481, 10.888, 27.002], [4.318, 6.308, 31.23], [4.316, 7.83, 33.374], [6.476, 9.324, 33.479], [6.472, 10.904, 31.337]]}, "run_times": ["r²SCAN+rVV10 relaxation of a strained layer in VASP, 2 runs (4 to 32 atoms): 118 to 3,019 s each on 16 vCPUs (AMD EPYC, Intel Xeon).", "r²SCAN and HSE06 levels of a strained layer in VASP, 2 runs (4 to 32 atoms): 167 to 2,430 s each on 16 vCPUs (AMD EPYC, Intel Xeon).", "r²SCAN levels of a strained layer, without and with spin–orbit coupling, in VASP, 2 runs (4 to 32 atoms): 142 to 1,223 s each on 16 vCPUs (AMD EPYC).", "r²SCAN relaxation of the superlattice in VASP (128 atoms): 4,314 s on 60 vCPUs (Intel Xeon)."]}